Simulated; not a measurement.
{"formula": "LiCaRhH6", "space_group": "F-43m", "property": "spin–orbit splittings at the band edges", "method": {"name": "r²SCAN with spin–orbit coupling", "program": "dft", "known_error": "In our tests on 11 semiconductors with no atom heavier than tellurium, r²SCAN's split-off energies were typically 5% under the measured ones (in Carrier and Wei, arXiv:cond-mat/0403409), while its gaps are usually too narrow, and its spin splittings have had only one test against measurement (Sakano et al., arXiv:1205.3005)."}, "notes": ["The bands, and so the gap, were made self-consistent with spin–orbit coupling, with no atom moved.", "The remaining notes are on the crystal's structure and ground state.", "The gap in r²SCAN is typically 20 to 30% too narrow, by our tests."], "structure": {"cell": {"a": 6.978}, "sites": [["Li", "4a", 0, 0, 0], ["Ca", "4b", 0.5, 0.5, 0.5], ["Rh", "4c", 0.25, 0.25, 0.25], ["H", "24g", 0.0138, 0.25, 0.25]], "relaxed_in": "r²SCAN", "starting_structure": "a calculated one, made by putting other elements into a structure from the Materials Project or the Crystallography Open Database and relaxing it with the learned potential PET-OMat"}, "values": {"r²SCAN_gap_without_the_coupling_eV": 3.39, "r²SCAN_gap_with_the_coupling_eV": 3.34, "valence_top_at": "L", "conduction_bottom_at": "X", "valence_spin_splitting_meV": 0, "valence_spin_splitting_coefficient_α_eV_Å": "under 0.05", "conduction_spin_splitting_meV": 0, "conduction_spin_splitting_coefficient_α_eV_Å": "under 0.05"}, "ground_state": {"method": "r²SCAN", "program": "dft", "energy_above_hull_meV_per_atom": 0, "magnetic_order": "none"}, "notes_on_the_results": {"notes": ["Without the coupling, neither edge is a threefold level that lies clear of the other bands, so no split-off energy is given.", "Spins at the valence edge: the band's two branches lie within 1 meV of each other. Near L they have no splitting that is linear in k, or one with a coefficient under 0.05 eV Å. The fit gives about 0.017, which is too small to be resolved here.", "Spins at the conduction edge: the band's two branches lie within 1 meV of each other. Near X they have no splitting that is linear in k, or one with a coefficient under 0.05 eV Å. The fit gives about 0.041, which is too small to be resolved here."]}, "run_times": {"this_property": ["r²SCAN+SOC single point with band energies (9 atoms, 5×5×5 k-mesh, with a search for the band edges over many further k-points): 6 s on 16 vCPUs (Intel Xeon)."]}}